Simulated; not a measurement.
{"formula": "CaIr3B2", "space_group": "P6/mmm", "property": "Bader charges", "method": {"name": "r²SCAN, with Bader's analysis of the density", "program": "our DFT code", "known_error": "In our tests on over 100 crystals, our DFT code's and VASP's mean charges of an element differed by 0.01 e in the median, and by about 0.3 e at most, in perchlorates, where our DFT code's match a calculation with all the electrons."}, "notes": ["A Bader charge is not an oxidation state: in a salt it's usually smaller, and in an alloy it also counts how the atoms share the space.", "Our own script averages the atoms' charges, and gives any maximum of the density on a bond between two like atoms of a non-metal or metalloid to those atoms.", "Electrons between the atoms, as in an electride, count as an atom's unless the density has a maximum there.", "The values leave out spin–orbit coupling."], "values": {"mean_charges_e": {"Ca": 1.4, "Ir": -0.52, "B": 0.08}, "mean_basin_volumes_Å3": {"Ca": 12.0, "Ir": 18.1, "B": 6.7}}, "structure": {"cell": {"a": 5.607, "c": 2.922}, "sites": [["Ca", "1a", 0, 0, 0], ["Ir", "3g", 0.5, 0, 0.5], ["B", "2c", "1/3", "2/3", 0]], "relaxed_in": "r²SCAN", "starting_structure": "a calculated one, made by putting other elements into a structure from the Materials Project or the Crystallography Open Database and relaxing it with the learned potential PET-OMat"}, "ground_state": {"method": "r²SCAN", "program": "our DFT code", "energy_above_hull_meV_per_atom": 10, "magnetic_order": "none"}, "run_times": {"this_property": ["Our DFT code, r²SCAN single point with Bader charges (6 atoms, 1,377 k-points): 24 s on 4 vCPUs (AMD EPYC)."]}}